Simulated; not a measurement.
{"formula": "Ir2CuGa", "space_group": "Fm-3m", "property": "Bader charges", "method": {"name": "r²SCAN, with Bader's analysis of the density", "program": "our DFT code", "known_error": "In our tests on over 100 crystals, our DFT code's and VASP's mean charges of an element differed by 0.01 e in the median, and by about 0.3 e at most, in perchlorates, where our DFT code's match a calculation with all the electrons."}, "notes": ["A Bader charge is not an oxidation state: in a salt it's usually smaller, and in an alloy it also counts how the atoms share the space.", "Our own script averages the atoms' charges, and gives any maximum of the density on a bond between two like atoms of a non-metal or metalloid to those atoms.", "Electrons between the atoms, as in an electride, count as an atom's unless the density has a maximum there.", "The values leave out spin–orbit coupling."], "values": {"mean_charges_e": {"Ir": -0.61, "Cu": 0.36, "Ga": 0.86}, "mean_basin_volumes_Å3": {"Ir": 17.1, "Cu": 9.5, "Ga": 9.6}}, "structure": {"cell": {"a": 5.973}, "sites": [["Ir", "8c", 0.25, 0.25, 0.25], ["Cu", "4a", 0, 0, 0], ["Ga", "4b", 0.5, 0.5, 0.5]], "relaxed_in": "r²SCAN", "starting_structure": "a calculated one from the Alexandria database"}, "ground_state": {"method": "r²SCAN", "program": "our DFT code", "energy_above_hull_meV_per_atom": 75, "magnetic_order": "none"}, "run_times": {"this_property": ["Our DFT code, r²SCAN single point with Bader charges (4 atoms, 16×16×16 k-mesh): 14 s on 4 vCPUs (AMD EPYC)."]}}